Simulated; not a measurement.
{"material": "TiN(001) on HfO₂(210) (polar orthorhombic hafnia structure)", "family": "metal films on oxides and halides", "design": {"metal": "TiN(001)", "substrate": "o-HfO2(210)"}, "interface": "TiN(001) on HfO₂(210) (polar orthorhombic hafnia structure)", "metal_structure": "rock salt", "model": "A clean film on a clean face, at 0 K. It is strained to a common cell with at least six of its atoms to a layer, and never to a smaller one or a multiple of that, even where the two lattices match, so it usually meets the face at many different sites. The work of adhesion is the work to part them, or twice the metal's surface energy if that is less. The contact angle follows from it by the Young–Dupré equation.", "method": "r²SCAN+rVV10 with PAW at 450 eV, in the DFT code. The learned potential PET-MAD searched for the face's reconstruction and the film's placing, and DFT relaxed the lowest that it found, with the ceramic's lower half held and the film's outer layers rigid. There is no dipole correction. Each material's crystal and surface energy, and an insulator's band edges, were calculated once beforehand, and aren't among this design's timed runs.", "check_against_measurements": {"summary": "The work of adhesion was compared with published wetting, mostly read at second hand (Harding 1970, Ogino 1973, Li 1992, Gladkikh 2015, and others). Nearly all is of liquid drops, whose works were divided by 0.78, the median ratio of the liquids' measured tensions to the calculated surface energies. On 46 pairs, changes were 0.73 J/m² off, against 0.84 for predicting none, but changes of substrate alone were no better than predicting none, and Fe, Co and Ni on silica came out about 1 J/m² too low. So the least change is supported only for a change of metal. A single contact angle, fitted to all pairs, does better, at 0.60. Pairs that reacted in the laboratory were left out, though some are allowed here, such as Ti on MgO. The angle was not scored, and the height and the barrier are unchecked. Three pairs that were found later, on Y₂O₃ and BaTiO₃, were missed by 0.4 to 0.6 J/m², and leave those figures nearly as they are. Only 16 of the listed crystals were compared, so the rest are unchecked, as are films of Sb, Bi and compounds.", "properties": {"work of adhesion": {"bar": "missed, with an error in a change of 0.73 J/m² where at most 0.45 was allowed, and 73% of signs right where 80% were needed", "least_change_taken_as_resolved": "0.8 J/m²"}}, "failed": {"a work of adhesion's change between two substrates": "an error in a change of 0.68 J/m², against a bar of 0.45 and 0.60 for predicting no change"}}, "warnings": ["The film is perfectly ordered, and none of its elements is let gather at a face. Its contact angle is only formal."], "work_of_adhesion_J_per_m2": 1.21, "work_to_part_J_per_m2": 1.21, "work_to_part_before_sides_relax_J_per_m2": 2.06, "work_to_part_by_PET_MAD_J_per_m2": 0.86, "given_back_as_sides_relax_J_per_m2": {"film": 0.36, "ceramic": 0.5}, "contact_angle_degrees": 109, "metal_surface_energy_J_per_m2": 1.78, "ceramic_surface_energy_mean_of_both_faces_J_per_m2": 1.91, "first_layer_above_highest_ceramic_atom_angstrom": 1.97, "first_layer_to_nearest_ceramic_atom": {"N–O": {"least_angstrom": 2.49, "mean_angstrom": 2.82, "film_atoms": 13, "film_atoms_near_the_least": 7, "near_means_within_angstrom": 0.35}, "N–Hf": {"least_angstrom": 2.17, "mean_angstrom": 3.16, "film_atoms": 13, "film_atoms_near_the_least": 3, "near_means_within_angstrom": 0.35}, "Ti–O": {"least_angstrom": 2.05, "mean_angstrom": 2.75, "film_atoms": 13, "film_atoms_near_the_least": 4, "near_means_within_angstrom": 0.35}, "Ti–Hf": {"least_angstrom": 2.99, "mean_angstrom": 3.25, "film_atoms": 13, "film_atoms_near_the_least": 7, "near_means_within_angstrom": 0.35}}, "in_the_top_angstrom_of_a_cell_of_the_bare_face": "4 O and 2 Hf", "area_angstrom2": 114.2, "film_principal_strains": [0.0506, -0.0633], "angle_as_laid_between_film_shortest_in_plane_bond_and_face_shortest_repeat_degrees": 12.6, "k_mesh": [3, 2, 1], "electron_barrier_with_HSE06_edges_eV": 1.77, "ceramic_HSE06_gap_on_its_mesh_eV": 6.14, "barrier_range_over_the_middle_atoms_eV": 1.15, "barrier_definition": "The bulk's HSE06 conduction edge, lined up on the electrostatic potential at the slab's middle atoms, less the slab's r²SCAN+rVV10 Fermi level. The range is the span of those atoms' line-ups. That span is between single sites of a thin, relaxed slab, and isn't the mean's error. In 173 test designs the innermost atoms alone moved the mean by at most about 0.25 eV.", "bulk_HSE06_and_r2SCAN_edges_seconds_on_16_CPUs": 103, "crystals": ["HfO₂ is indexed in Pca21, with a = 5.230 Å, b = 5.018 Å, c = 5.045 Å, as DFT relaxed it. It started from the Materials Project's entry mp-685097, which PET-MAD relaxed first."], "structure_relaxed_by_PET_MAD": {"cell_angstrom": [[0.0, 10.09, 0.0], [-11.317, 0.0, 0.0], [0.0, 0.0, 28.151]], "elements": ["O", "O", "Hf", "Hf", "Hf", "Hf", "O", "O", "O", "O", "O", "O", "O", "O", "O", "O", "O", "O", "Hf", "Hf", "Hf", "Hf", "O", "O", "O", "O", "Hf", "Hf", "Hf", "Hf", "O", "O", "O", "O", "O", "O", "O", "O", "O", "O", "O", "O", "Hf", "Hf", "Hf", "Hf", "O", "O", "O", "O", "Hf", "Hf", "Hf", "Hf", "O", "O", "O", "O", "O", "O", "O", "O", "O", "O", "O", "O", "Hf", "Hf", "Hf", "Hf", "O", "O", "O", "O", "Hf", "Hf", "Hf", "Hf", "O", "O", "O", "O", "O", "O", "O", "O", "O", "O", "O", "O", "Hf", "Hf", "Hf", "Hf", "O", "O", "Ti", "Ti", "Ti", "Ti", "Ti", "Ti", "Ti", "Ti", "Ti", "Ti", "Ti", "Ti", "Ti", "N", "N", "N", "N", "N", "N", "N", "N", "N", "N", "N", "N", "N", "Ti", "Ti", "Ti", "Ti", "Ti", "Ti", "Ti", "Ti", "Ti", "Ti", "Ti", "Ti", "Ti", "N", "N", "N", "N", "N", "N", "N", "N", "N", "N", "N", "N", "N", "Ti", "Ti", "Ti", "Ti", "Ti", "Ti", "Ti", "Ti", "Ti", "Ti", "Ti", "Ti", "Ti", "N", "N", "N", "N", "N", "N", "N", "N", "N", "N", "N", "N", "N", "Ti", "Ti", "Ti", "Ti", "Ti", "Ti", "Ti", "Ti", "Ti", "Ti", "Ti", "Ti", "Ti", "N", "N", "N", "N", "N", "N", "N", "N", "N", "N", "N", "N", "N"], "positions_angstrom": [[-1.118, 0.884, 5.508], [-1.118, 5.929, 5.508], [-11.105, 2.067, 6.302], [-11.105, 7.112, 6.302], [-5.376, 0.134, 6.146], [-5.376, 5.179, 6.146], [-6.917, 1.157, 5.5], [-6.917, 6.202, 5.5], [-3.79, 1.349, 6.277], [-3.79, 6.394, 6.277], [-3.675, 3.916, 6.505], [-3.675, 8.96, 6.505], [-9.489, 0.938, 6.467], [-9.489, 5.983, 6.467], [-9.478, 3.449, 6.583], [-9.478, 8.494, 6.583], [-6.132, 3.438, 6.861], [-6.132, 8.482, 6.861], [-7.842, 2.287, 6.874], [-7.842, 7.332, 6.874], [-2.191, 0.112, 7.008], [-2.191, 5.156, 7.008], [-0.951, 3.43, 7.223], [-0.951, 8.475, 7.223], [-5.636, 0.897, 7.959], [-5.636, 5.942, 7.959], [-4.301, 2.605, 7.928], [-4.301, 7.65, 7.928], [-9.731, 9.933, 8.193], [-9.731, 4.888, 8.193], [-0.27, 0.979, 8.012], [-0.27, 6.024, 8.012], [-8.145, 1.214, 8.583], [-8.145, 6.259, 8.583], [-8.065, 3.75, 8.79], [-8.065, 8.795, 8.79], [-2.804, 1.268, 8.686], [-2.804, 6.312, 8.686], [-2.764, 3.77, 8.994], [-2.764, 8.815, 8.994], [-10.512, 3.242, 9.258], [-10.512, 8.287, 9.258], [-1.077, 2.526, 9.221], [-1.077, 7.571, 9.221], [-6.578, 0.004, 9.523], [-6.578, 5.049, 9.523], [-5.469, 3.215, 9.529], [-5.469, 8.26, 9.529], [-9.966, 0.737, 10.282], [-9.964, 5.768, 10.313], [-8.816, 2.496, 10.291], [-8.815, 7.527, 10.256], [-2.963, 0.039, 10.536], [-2.987, 5.088, 10.527], [-4.87, 0.73, 10.562], [-4.861, 5.798, 10.572], [-1.294, 1.256, 10.84], [-1.346, 6.306, 10.84], [-1.275, 3.776, 11.064], [-1.202, 8.827, 11.118], [-7.301, 1.245, 11.064], [-7.371, 6.239, 11.13], [-7.198, 3.732, 11.232], [-7.233, 8.799, 11.188], [-3.747, 3.562, 11.777], [-3.688, 8.514, 11.821], [-5.545, 2.462, 11.583], [-5.621, 7.475, 11.554], [-11.026, 0.0, 11.873], [-11.133, 4.994, 11.782], [-9.658, 3.494, 11.948], [-9.67, 8.359, 11.903], [-3.174, 0.951, 12.501], [-2.944, 5.946, 12.779], [-1.948, 2.594, 12.692], [-1.756, 7.666, 12.754], [-7.431, 10.004, 12.814], [-7.455, 4.778, 12.979], [-9.329, 0.77, 12.954], [-8.847, 5.916, 14.038], [-5.845, 1.063, 13.292], [-5.852, 6.06, 13.208], [-5.833, 3.6, 13.336], [-5.819, 8.622, 13.214], [-0.481, 1.298, 13.281], [-0.097, 6.431, 13.11], [-0.353, 3.8, 13.525], [-0.191, 8.826, 13.607], [-8.201, 3.043, 14.188], [-8.103, 8.73, 14.215], [-10.122, 2.471, 13.749], [-9.835, 7.695, 13.808], [-4.271, 9.753, 13.545], [-4.267, 4.795, 13.725], [-3.138, 3.165, 14.254], [-2.734, 8.735, 14.27], [-13.275, 15.55, 16.426], [-14.119, 9.285, 16.271], [-16.025, 7.044, 16.362], [-14.974, 13.184, 16.224], [-16.855, 10.919, 16.392], [-18.658, 8.577, 16.114], [-20.261, 6.166, 16.292], [-17.689, 14.79, 16.459], [-19.31, 12.538, 16.073], [-21.243, 10.12, 16.368], [-11.661, 7.785, 16.473], [-22.159, 14.023, 16.438], [-12.489, 11.645, 16.397], [-12.87, 13.602, 16.346], [-13.756, 7.35, 16.373], [-15.527, 15.194, 15.942], [-14.622, 11.239, 16.193], [-16.407, 8.98, 16.062], [-18.147, 6.637, 16.235], [-19.839, 14.391, 16.419], [-17.238, 12.853, 16.228], [-19.004, 10.565, 16.258], [-20.875, 8.139, 16.166], [-11.197, 5.837, 16.251], [-21.646, 12.092, 15.967], [-12.043, 9.718, 16.299], [-11.146, 5.847, 18.442], [-12.022, 9.737, 18.444], [-13.829, 7.399, 18.448], [-12.918, 13.596, 18.454], [-14.678, 11.27, 18.375], [-16.421, 8.958, 18.388], [-18.148, 6.664, 18.4], [-15.534, 15.15, 18.389], [-17.238, 12.84, 18.423], [-19.014, 10.519, 18.367], [-20.747, 8.173, 18.37], [-19.859, 14.384, 18.446], [-21.61, 12.055, 18.407], [-13.35, 15.545, 18.417], [-14.22, 9.338, 18.391], [-15.973, 7.013, 18.371], [-15.073, 13.222, 18.36], [-16.839, 10.894, 18.385], [-18.593, 8.583, 18.327], [-20.304, 6.238, 18.389], [-17.696, 14.787, 18.427], [-19.433, 12.449, 18.363], [-21.173, 10.12, 18.372], [-11.615, 7.783, 18.44], [-22.043, 13.989, 18.418], [-12.485, 11.661, 18.406], [-13.348, 15.552, 20.539], [-14.218, 9.343, 20.539], [-15.959, 7.014, 20.539], [-15.089, 13.223, 20.539], [-16.83, 10.895, 20.539], [-18.571, 8.566, 20.539], [-20.312, 6.238, 20.539], [-17.7, 14.776, 20.539], [-19.441, 12.447, 20.539], [-21.182, 10.119, 20.539], [-11.606, 7.79, 20.539], [-22.053, 13.999, 20.539], [-12.477, 11.671, 20.539], [-12.912, 13.611, 20.539], [-13.783, 7.402, 20.539], [-15.524, 15.164, 20.539], [-14.653, 11.283, 20.539], [-16.394, 8.954, 20.539], [-18.136, 6.626, 20.539], [-19.877, 14.388, 20.539], [-17.265, 12.835, 20.539], [-19.006, 10.507, 20.539], [-20.747, 8.178, 20.539], [-11.171, 5.85, 20.539], [-21.618, 12.059, 20.539], [-12.042, 9.731, 20.539], [-11.171, 5.85, 22.651], [-12.042, 9.731, 22.651], [-13.783, 7.402, 22.651], [-12.912, 13.611, 22.651], [-14.653, 11.283, 22.651], [-16.394, 8.954, 22.651], [-18.136, 6.626, 22.651], [-15.524, 15.164, 22.651], [-17.265, 12.835, 22.651], [-19.006, 10.507, 22.651], [-20.747, 8.178, 22.651], [-19.877, 14.387, 22.651], [-21.618, 12.059, 22.651], [-13.348, 15.552, 22.651], [-14.218, 9.343, 22.651], [-15.959, 7.014, 22.651], [-15.089, 13.223, 22.651], [-16.83, 10.895, 22.651], [-18.571, 8.566, 22.651], [-20.312, 6.238, 22.651], [-17.7, 14.776, 22.651], [-19.441, 12.447, 22.651], [-21.182, 10.119, 22.651], [-11.606, 7.79, 22.651], [-22.053, 13.999, 22.651], [-12.477, 11.671, 22.651]]}, "structure_relaxed_by_DFT": {"cell_angstrom": [[0.0, 10.09, 0.0], [-11.317, 0.0, 0.0], [0.0, 0.0, 28.151]], "elements": ["O", "O", "Hf", "Hf", "Hf", "Hf", "O", "O", "O", "O", "O", "O", "O", "O", "O", "O", "O", "O", "Hf", "Hf", "Hf", "Hf", "O", "O", "O", "O", "Hf", "Hf", "Hf", "Hf", "O", "O", "O", "O", "O", "O", "O", "O", "O", "O", "O", "O", "Hf", "Hf", "Hf", "Hf", "O", "O", "O", "O", "Hf", "Hf", "Hf", "Hf", "O", "O", "O", "O", "O", "O", "O", "O", "O", "O", "O", "O", "Hf", "Hf", "Hf", "Hf", "O", "O", "O", "O", "Hf", "Hf", "Hf", "Hf", "O", "O", "O", "O", "O", "O", "O", "O", "O", "O", "O", "O", "Hf", "Hf", "Hf", "Hf", "O", "O", "Ti", "Ti", "Ti", "Ti", "Ti", "Ti", "Ti", "Ti", "Ti", "Ti", "Ti", "Ti", "Ti", "N", "N", "N", "N", "N", "N", "N", "N", "N", "N", "N", "N", "N", "Ti", "Ti", "Ti", "Ti", "Ti", "Ti", "Ti", "Ti", "Ti", "Ti", "Ti", "Ti", "Ti", "N", "N", "N", "N", "N", "N", "N", "N", "N", "N", "N", "N", "N", "Ti", "Ti", "Ti", "Ti", "Ti", "Ti", "Ti", "Ti", "Ti", "Ti", "Ti", "Ti", "Ti", "N", "N", "N", "N", "N", "N", "N", "N", "N", "N", "N", "N", "N", "Ti", "Ti", "Ti", "Ti", "Ti", "Ti", "Ti", "Ti", "Ti", "Ti", "Ti", "Ti", "Ti", "N", "N", "N", "N", "N", "N", "N", "N", "N", "N", "N", "N", "N"], "positions_angstrom": [[-1.118, 0.884, 5.508], [-1.118, 5.929, 5.508], [-11.105, 2.067, 6.302], [-11.105, 7.112, 6.302], [-5.376, 0.134, 6.146], [-5.376, 5.179, 6.146], [-6.917, 1.157, 5.5], [-6.917, 6.202, 5.5], [-3.79, 1.349, 6.277], [-3.79, 6.394, 6.277], [-3.675, 3.916, 6.505], [-3.675, 8.96, 6.505], [-9.489, 0.938, 6.467], [-9.489, 5.983, 6.467], [-9.478, 3.449, 6.583], [-9.478, 8.494, 6.583], [-6.132, 3.438, 6.861], [-6.132, 8.482, 6.861], [-7.842, 2.287, 6.874], [-7.842, 7.332, 6.874], [-2.191, 0.112, 7.008], [-2.191, 5.156, 7.008], [-0.951, 3.43, 7.223], [-0.951, 8.475, 7.223], [-5.636, 0.897, 7.959], [-5.636, 5.942, 7.959], [-4.301, 2.605, 7.928], [-4.301, 7.65, 7.928], [-9.731, 9.933, 8.193], [-9.731, 4.888, 8.193], [-0.27, 0.979, 8.012], [-0.27, 6.024, 8.012], [-8.145, 1.214, 8.583], [-8.145, 6.259, 8.583], [-8.065, 3.75, 8.79], [-8.065, 8.795, 8.79], [-2.804, 1.268, 8.686], [-2.804, 6.312, 8.686], [-2.764, 3.77, 8.994], [-2.764, 8.815, 8.994], [-10.512, 3.242, 9.258], [-10.512, 8.287, 9.258], [-1.077, 2.526, 9.221], [-1.077, 7.571, 9.221], [-6.578, 0.004, 9.523], [-6.578, 5.049, 9.523], [-5.469, 3.215, 9.529], [-5.469, 8.26, 9.529], [-9.953, 0.721, 10.255], [-9.945, 5.748, 10.302], [-8.815, 2.493, 10.303], [-8.812, 7.527, 10.28], [-2.967, 0.024, 10.575], [-2.975, 5.09, 10.56], [-4.87, 0.716, 10.553], [-4.853, 5.787, 10.549], [-1.292, 1.251, 10.812], [-1.301, 6.293, 10.797], [-1.238, 3.782, 11.065], [-1.194, 8.825, 11.089], [-7.296, 1.247, 11.05], [-7.354, 6.246, 11.081], [-7.189, 3.729, 11.218], [-7.228, 8.805, 11.186], [-3.72, 3.495, 11.691], [-3.674, 8.486, 11.784], [-5.528, 2.46, 11.602], [-5.608, 7.478, 11.567], [-11.018, -0.017, 11.883], [-11.112, 5.0, 11.82], [-9.67, 3.466, 11.909], [-9.689, 8.344, 11.879], [-3.144, 0.918, 12.516], [-2.934, 5.901, 12.678], [-1.937, 2.592, 12.686], [-1.765, 7.667, 12.726], [-7.41, 10.01, 12.821], [-7.464, 4.74, 12.969], [-9.322, 0.738, 12.947], [-8.904, 5.885, 13.857], [-5.823, 1.076, 13.291], [-5.852, 6.065, 13.176], [-5.787, 3.605, 13.323], [-5.78, 8.647, 13.19], [-0.471, 1.307, 13.253], [-0.146, 6.438, 13.126], [-0.313, 3.807, 13.552], [-0.196, 8.839, 13.564], [-8.18, 3.052, 14.088], [-8.071, 8.663, 14.104], [-10.095, 2.453, 13.76], [-9.845, 7.686, 13.834], [-4.26, 9.762, 13.64], [-4.263, 4.825, 13.73], [-3.129, 3.182, 14.178], [-2.716, 8.675, 14.217], [-13.339, 15.557, 16.332], [-14.065, 9.307, 16.219], [-16.084, 7.061, 16.255], [-14.981, 13.177, 16.155], [-16.951, 10.922, 16.262], [-18.712, 8.555, 16.038], [-20.214, 6.192, 16.242], [-17.696, 14.786, 16.35], [-19.354, 12.542, 16.064], [-21.235, 10.134, 16.266], [-11.683, 7.793, 16.366], [-22.219, 14.044, 16.298], [-12.491, 11.656, 16.289], [-12.898, 13.613, 16.286], [-13.764, 7.362, 16.316], [-15.538, 15.204, 15.879], [-14.638, 11.231, 16.063], [-16.396, 8.998, 15.969], [-18.157, 6.638, 16.159], [-19.857, 14.406, 16.327], [-17.259, 12.852, 16.181], [-19.033, 10.554, 16.154], [-20.897, 8.137, 16.055], [-11.231, 5.857, 16.19], [-21.625, 12.111, 15.923], [-12.045, 9.734, 16.236], [-11.16, 5.856, 18.332], [-12.054, 9.743, 18.36], [-13.833, 7.403, 18.363], [-12.943, 13.596, 18.377], [-14.69, 11.27, 18.246], [-16.434, 8.966, 18.262], [-18.159, 6.661, 18.325], [-15.532, 15.151, 18.216], [-17.278, 12.834, 18.32], [-19.024, 10.514, 18.29], [-20.736, 8.181, 18.241], [-19.891, 14.385, 18.341], [-21.587, 12.08, 18.23], [-13.363, 15.549, 18.322], [-14.234, 9.343, 18.306], [-15.986, 7.016, 18.272], [-15.096, 13.217, 18.287], [-16.856, 10.898, 18.282], [-18.595, 8.583, 18.253], [-20.318, 6.242, 18.313], [-17.708, 14.789, 18.323], [-19.442, 12.452, 18.276], [-21.193, 10.127, 18.28], [-11.618, 7.795, 18.341], [-22.072, 14.001, 18.314], [-12.489, 11.672, 18.307], [-13.361, 15.555, 20.44], [-14.232, 9.346, 20.44], [-15.973, 7.018, 20.44], [-15.102, 13.227, 20.44], [-16.843, 10.898, 20.44], [-18.584, 8.57, 20.44], [-20.325, 6.242, 20.44], [-17.714, 14.779, 20.44], [-19.455, 12.451, 20.44], [-21.196, 10.122, 20.44], [-11.62, 7.794, 20.44], [-22.066, 14.003, 20.44], [-12.49, 11.675, 20.44], [-12.926, 13.615, 20.44], [-13.796, 7.406, 20.44], [-15.537, 15.167, 20.44], [-14.667, 11.286, 20.44], [-16.408, 8.958, 20.44], [-18.149, 6.63, 20.44], [-19.89, 14.391, 20.44], [-17.278, 12.839, 20.44], [-19.02, 10.51, 20.44], [-20.761, 8.182, 20.44], [-11.185, 5.854, 20.44], [-21.631, 12.063, 20.44], [-12.055, 9.734, 20.44], [-11.185, 5.854, 22.553], [-12.055, 9.734, 22.553], [-13.796, 7.406, 22.553], [-12.926, 13.615, 22.553], [-14.667, 11.286, 22.553], [-16.408, 8.958, 22.553], [-18.149, 6.63, 22.553], [-15.537, 15.167, 22.553], [-17.278, 12.839, 22.553], [-19.02, 10.51, 22.553], [-20.761, 8.182, 22.553], [-19.89, 14.391, 22.553], [-21.631, 12.063, 22.553], [-13.361, 15.555, 22.553], [-14.232, 9.346, 22.553], [-15.973, 7.018, 22.553], [-15.102, 13.227, 22.553], [-16.843, 10.898, 22.553], [-18.584, 8.57, 22.553], [-20.325, 6.242, 22.553], [-17.714, 14.779, 22.553], [-19.455, 12.451, 22.553], [-21.196, 10.122, 22.553], [-11.62, 7.794, 22.553], [-22.066, 14.003, 22.553], [-12.49, 11.675, 22.553]]}, "run_times": ["search of a film's placings with PET-MAD (200 atoms): 247 s on 16 vCPUs (AMD EPYC).", "r²SCAN+rVV10 relaxation of a slab, 5 runs (96 to 200 atoms): 49 to 766 s each on 16 vCPUs (AMD EPYC).", "r²SCAN+rVV10 levels of a slab (200 atoms): 124 s on 16 vCPUs (AMD EPYC)."]}